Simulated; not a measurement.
{"formula": "Ba3LuRu2O9", "space_group": "P6_3/mmc", "property": "a calculation that gave no result", "of": {"calculation": "the phonons' Boltzmann equation", "settings": {"functional": "r2SCAN", "temperature": 300, "grain": 100}}, "method": {"name": "the phonons' Boltzmann equation, for the crystal as relaxed in r²SCAN", "program": "dft"}, "notes": ["The remaining notes are on the crystal's structure and ground state.", "r²SCAN can choose the wrong magnetic order, or give one to a crystal that really has none."], "caution": "The crystal's structure or ground state is in some doubt; see the notes after the results.", "structure": {"cell": {"a": 5.881, "c": 14.334}, "sites": [["Ba", "2b", 0, 0, 0.25], ["Ba", "4f", "1/3", "2/3", 0.0959], ["Lu", "2a", 0, 0, 0], ["Ru", "4f", "1/3", "2/3", 0.6608], ["O", "6h", 0.5111, 0.0222, 0.25], ["O", "12k", 0.1742, 0.3484, 0.587]], "relaxed_in": "r²SCAN", "starting_structure": "a calculated one from the Materials Project"}, "ground_state": {"method": "r²SCAN", "program": "dft", "energy_above_hull_meV_per_atom": 0, "magnetic_order": "antiferromagnetic"}, "notes_on_the_results": {"notes": ["The conductivity isn't settled, since in 3 of the 22 pairs of displaced supercells the electrons settled with other magnetic moments than the crystal's at rest.", "The remaining notes are on the crystal's structure and ground state.", "Without a U, the gap in r²SCAN of a compound with moments on an open d shell can be several times too narrow.", "The ground state leaves out spin–orbit coupling, which is strong on Ru, and can change or remove the moments, and with them the order and any gap."]}, "run_times": {"this_calculation": ["Drawing of randomly displaced supercells: 3 s on 4 vCPUs (AMD EPYC).", "r²SCAN single point, 48 runs (spin-polarised): from 46 s (90 atoms, 6 k-points) to 5.8 min (150 atoms, 6 k-points) on 16 vCPUs, summing to 80 min.", "Together these used 21 vCPU-hours."]}}